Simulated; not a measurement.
{"property": "XPS core-level shifts at a defect", "host": "monoclinic HfO₂", "formula": "HfO2", "space_group": "P2_1/c", "defect": "Mg on a site of Hf next to S on a site of O", "symbol": "Mg_Hf–S_O(+2)", "charge": 2, "series": ["Core-level shifts of Mg in monoclinic HfO₂", "Core-level shifts of S in monoclinic HfO₂", "Core-level shifts of the host's atoms around a guest on a site of Hf next to S on a site of O in monoclinic HfO₂"], "method": "Every value is calculated by DFT, and not measured, in the plane-wave PAW program VASP 6.6.1. The cell has 144 sites, on a lattice from r²SCAN in our DFT code, with one mean-value k-point, a cutoff of 410 eV and the PAW files Hf_sv_GW, Mg_GW, O and S_GW. The start is the lowest state of this charge in an earlier search of many sites, shapes and spins, in r²SCAN and HSE06. Its relaxation is in the meta-GGA r²SCAN, as a closed shell. That state's bonds, charges and core levels are used to choose at most three atoms, within 5.5 Å of the defect. On that structure, r²SCAN, the screened hybrid HSE06 and the GGA PBEsol give each one's binding energy as the difference of two total energies (ΔSCF), without and with a whole core hole. Its electron leaves the cell, the valence electrons relax, and the atoms and the other core electrons are held. The hole has no spin, and there is no spin–orbit coupling. Such an energy holds a constant of the PAW file, so only its shift is given, from a reference in the same supercell. Our own code aligns each cell with the perfect one by its far atoms' core levels, and takes out the potential of a charged defect's images, as Kumagai and Oba's point charges (Phys. Rev. B 89, 195205) in the crystal's calculated static permittivity. Bader charges are from critic2, with the smooth valence density summed in the whole density's basins, so they can differ from all-electron ones. The warm-ups start from neutral atoms' density, which in a charged cell draws a harmless warning from VASP's mixer (BRMIX).", "definitions": "A positive shift is to a higher binding energy. It's that between two peaks of one sample, with one Fermi level, in the limit of few defects. A defect that moves the Fermi level also moves all the peaks together, which isn't counted. A charged defect's own potential is counted, with no screening by free carriers or by a nearby defect of the other sign. The initial-state part is from the Kohn–Sham core level in the ground state, and the screening part is the rest, which is negative where the electrons screen the hole better than at the reference. The final state is the one that an SCF with a closed shell reached, and there are no satellites, widths or intensities. Few atoms lie beside a dilute defect, so a shift doesn't show that its peak could be seen. A small v is a vacancy.", "lab_check": "This method missed its lab check, whose mark was a mean miss of 25%. On 36 shifts of a host's atom with one or two known bonds changed, r²SCAN's mean miss was 0.63 eV, or 56% of the measured shifts' mean size (59% in HSE06 and 52% in PBEsol). Of the 34 that were measured at 0.3 eV or more, it gave 33 the right sign and 1 almost no shift, but it gave the smaller shift of Si–H in silicon the wrong sign. All are lines of O, C, Si, Ge or As, so no metal's line was checked, and none was measured at a lone defect in a bulk crystal. They are of the same bond at a surface, at an interface or in a film, where its strain, screening and charge differ. Our shift was too large in 13 of the 14 where our defect was charged (mostly O–H), and too small in 15 of the 22 where it was neutral. On 6 shifts between two forms of a guest, mostly in heavily doped or implanted samples, r²SCAN's mean miss was 2.55 eV (89%), with every sign right. Most of that miss is from two shifts in SiO₂ between forms of opposite charge, which it made about 2.5 times too large.", "known_error": "In our tests in r²SCAN, a cell about twice as large moved 35 shifts at 16 charged defects by a mean 0.02 eV (1.5% of their mean size) and at most 0.08, and 12 shifts at 6 neutral ones by a mean 0.04 eV (6%) and at most 0.15, at a deep defect in silicon. A cutoff of 600 eV with harder PAW files for the light elements moved 20 shifts by a mean 0.01 eV (0.7%). Like atoms' core levels in the perfect cells differ by up to 0.04 eV, and mostly by under 0.01, so a shift of under 0.1 eV means little. Searching 61 defects again, with three times the random moves, found a lower state at 7 of their 183 stable charges (4%).", "notes": ["In our test on one pair of gas molecules, the frozen core of this PAW file for Mg made the Mg 2p shift 13% larger than all-electron ΔSCF's in PySCF.", "In our tests on a few gas molecules, the frozen core of this PAW file for S made S 2p shifts about 6% larger than all-electron ΔSCF's in PySCF.", "In our tests on a few gas molecules, this PAW file for Hf, with its frozen core, made Hf 4f shifts from the HfO₂ molecule's line about 0.3 eV (19%) larger than all-electron ΔSCF's in PySCF."], "lines": [{"line": "Mg 2p", "atom": "Mg1", "which": "the defect's own Mg", "neighbours_in_r²SCAN": "5 O at 1.94 to 2.17 Å, 1 S at 2.34 Å and 2 Hf at 2.75 to 2.84 Å", "Bader_charge_in_r²SCAN_e": 1.64, "against": "the line of Mg_Hf(-2) in the same crystal", "shift_eV": {"r²SCAN": 0.04, "HSE06": 0.04, "PBEsol": 0.02}, "agreement_between_methods": "The three methods agree that it's within 0.1 eV of zero. They span 0.02 eV.", "parts_in_r²SCAN_eV": {"initial_state": 0.45, "screening": -0.41}, "alignment_and_images_included_in_r²SCAN_eV": 0.82, "reference_sites_in_r²SCAN": [{"neighbours": "7 O at 2.01 to 2.49 Å", "Bader_charge_e": 1.71}]}, {"line": "S 2p", "atom": "S2", "which": "the defect's own S", "neighbours_in_r²SCAN": "2 O at 1.57 to 1.62 Å, 1 Mg at 2.34 Å and 2 Hf at 2.64 to 3.31 Å", "Bader_charge_in_r²SCAN_e": 1.16, "against": "the line of S_O(0) in the same crystal", "shift_eV": {"r²SCAN": 5.55, "HSE06": 5.68, "PBEsol": 5.2}, "agreement_between_methods": "The three methods agree on the sign. They span 0.48 eV, or 9% of their mean size.", "parts_in_r²SCAN_eV": {"initial_state": 5.1, "screening": 0.45}, "alignment_and_images_included_in_r²SCAN_eV": 0.28, "reference_sites_in_r²SCAN": [{"neighbours": "5 Hf at 2.37 to 3.18 Å and 8 O at 2.68 to 3.00 Å", "Bader_charge_e": -1.11}]}, {"line": "Hf 4f", "atom": "Hf11", "which": "the Hf whose bonds the defect changes most, or one of several such, which is on or near a site of its own, 2.3 Å from the nearest part of the defect", "neighbours_in_r²SCAN": "6 O at 2.02 to 2.24 Å and 1 S at 2.64 Å", "Bader_charge_in_r²SCAN_e": 2.57, "against": "the line of Hf in the perfect crystal", "shift_eV": {"r²SCAN": 0.46, "HSE06": 0.5, "PBEsol": 0.42}, "agreement_between_methods": "The three methods agree on the sign. They span 0.08 eV, or 17% of their mean size.", "parts_in_r²SCAN_eV": {"initial_state": 0.55, "screening": -0.09}, "alignment_and_images_included_in_r²SCAN_eV": 0.33, "reference_sites_in_r²SCAN": [{"neighbours": "7 O at 2.04 to 2.25 Å", "Bader_charge_e": 2.65}]}], "structure_in_r²SCAN": {"shape": "One Mg lies between the sites, with 5 O at 1.94 to 2.17 Å, 1 S at 2.34 Å and 2 Hf at 2.75 to 2.84 Å. One S lies between the sites, with 2 O at 1.57 to 1.62 Å, 1 Mg at 2.34 Å and 2 Hf at 2.64 to 3.31 Å. A 7-fold site of Hf is empty, 1.28 Å from the Mg and 1.07 Å from the S. A 3-fold site of O is empty, 3.15 Å from the Mg and 1.40 Å from the S. The two empty sites are 2.05 Å apart. Those two atoms are 2.34 Å apart. The empty site of O is of kind 2 of 2, which has 3 Hf at 2.04 to 2.14 Å in the perfect crystal.", "largest_force_eV_per_Å": 0.03, "triplet_above_the_closed_shell_at_this_structure_and_k_point_eV": 3.87, "nearest_and_most_shifted_atoms": {"columns": "atom, x, y and z (Å from the defect's middle), Bader charge (e), and initial-state shift (eV; Hf 4f, Mg 2p, O 1s and S 2p) from its own site in the perfect crystal, or for one of the defect's own atoms from its reference", "rows": ["Mg1 -1.627 0.109 -0.270 +1.64 +0.45", "S2 0.652 0.412 0.176 +1.16 +5.10", "O3 0.987 1.645 -0.741 -1.31 +2.46", "O4 0.529 1.019 1.673 -1.26 +2.57", "O5 -2.048 1.502 1.013 -1.39 +0.05", "O6 -1.179 -1.272 -1.580 -1.37 -0.10", "O7 -1.585 1.378 -1.775 -1.39 +0.12", "O8 -1.577 -1.335 1.157 -1.36 -0.01", "O9 -3.624 -0.668 0.078 -1.36 +0.46", "Hf10 2.627 -2.456 -0.612 +2.62 +0.68", "Hf11 2.246 -0.135 2.214 +2.57 +0.55", "O12 3.476 -1.293 1.021 -1.37 +0.92", "O13 1.704 -1.513 -2.243 -1.30 +0.56", "O14 0.921 -1.580 2.708 -1.30 +0.60", "O15 0.782 -3.288 -0.713 -1.30 +0.50", "Hf16 -2.639 -2.433 -0.549 +2.64 +0.28", "O17 3.270 -1.202 3.714 -1.34 +0.58", "O18 2.775 1.320 3.535 -1.33 +0.56", "O19 3.594 -3.846 -1.736 -1.32 +0.76"]}, "references": {"Mg_Hf(-2)": "One Mg lies on a 7-fold site of Hf, with 7 O at 2.01 to 2.49 Å.", "S_O(0)": "One S lies 0.70 Å from a 3-fold site of O, with 4 Hf at 2.37 to 3.05 Å and 8 O at 2.68 to 3.00 Å. The site of O that holds S is of kind 2 of 2, which has 3 Hf at 2.04 to 2.14 Å in the perfect crystal."}, "primitive_cell_Å": ["5.1136 0.0000 -0.0068", "0.0000 5.1816 0.0000", "-0.8647 0.0000 5.2237"], "supercell_matrix": [[-1, 2, -1], [1, 2, 1], [2, -1, -1]], "nearest_image_Å": 12.4}, "run_times": ["r²SCAN relaxation in VASP, with core levels and a triplet's single point, 3 runs (144 atoms): 564 to 890 s each on 16 vCPUs (AMD EPYC).", "r²SCAN relaxation of the perfect cell in VASP, with core levels and Bader charges (144 atoms): 341 s on 16 vCPUs (AMD EPYC).", "r²SCAN single point in VASP, and its Bader charges in critic2, 4 runs (144 atoms): 274 to 359 s each on 16 vCPUs (AMD EPYC, Intel Xeon).", "r²SCAN single points without a core hole and with each, in VASP, from a semilocal warm-up, 5 runs (144 atoms): 305 to 2,233 s each on 16 vCPUs (AMD EPYC, Intel Xeon).", "HSE06 single point without a core hole, in VASP, from a semilocal warm-up, 4 runs (144 atoms): 1,096 to 2,160 s each on 16 vCPUs (AMD EPYC, Intel Xeon).", "HSE06 single point with a core hole, in VASP, from a semilocal warm-up, 8 runs (144 atoms): 1,238 to 1,682 s each on 16 vCPUs (AMD EPYC, Intel Xeon).", "PBEsol single points without a core hole and with each, in VASP, from a semilocal warm-up, 5 runs (144 atoms): 185 to 549 s each on 16 vCPUs (AMD EPYC).", "PBEsol single point without a core hole, in VASP, from a semilocal warm-up (144 atoms): 222 s on 16 vCPUs (AMD EPYC)."]}